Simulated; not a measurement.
{"formula": "Mg14NiCrO16", "space_group": "Pmmm", "property": "effective masses", "method": {"name": "r²SCAN+U without spin–orbit coupling or phonons, as the bare bands' conductivity masses, averaged over each edge's carriers at 300 K", "program": "The DFT code and BoltzTraP2 26.3.1", "known_error": "We have no test on magnets, whose masses depend strongly on the functional and the U."}, "notes": ["A carrier's mass is the harmonic mean over directions.", "The distance to the next band is the least at one k-point, among the states within 0.1 eV of the edge.", "The moments are held in their order, which a real crystal may have lost at 300 K. Another order, even of nearly the same energy, can halve or double a heavy mass.", "Values are capped at 50 mₑ. A heavier mass is only rough, and the interpolation's noise can make it far too light.", "The calculated cell is nearly 32 copies of a smaller one. That folds the bands, so the next band can be the same one, brought from another wavevector.", "These masses can depend strongly on the U, and with the same U two codes differed by a quarter in one of our tests. Real carriers in such a crystal may hop as small polarons, which are left out.", "The remaining notes are on the crystal's structure and ground state.", "In our tests on oxides, the gap in r²SCAN with a U missed measured ones by 0.5 eV on average, and was about as often too wide as too narrow.", "r²SCAN+U can choose the wrong magnetic order, or give one to a crystal that really has none."], "caution": "Some of these results are doubtful; see the notes after them.", "structure": {"cell": {"a": 4.198, "b": 8.378, "c": 8.522}, "sites": [["Mg", "1a", 0, 0, 0], ["Mg", "1c", 0, 0, 0.5], ["Mg", "2o", 0.5, 0.2513, 0], ["Mg", "2p", 0.5, 0.2497, 0.5], ["Mg", "2s", 0.5, 0, 0.2494], ["Mg", "2t", 0.5, 0.5, 0.2446], ["Mg", "4u", 0, 0.2517, 0.2466], ["Ni", "1e", 0, 0.5, 0], ["Cr", "1g", 0, 0.5, 0.5], ["O", "1b", 0.5, 0, 0], ["O", "1d", 0.5, 0, 0.5], ["O", "1f", 0.5, 0.5, 0], ["O", "1h", 0.5, 0.5, 0.5], ["O", "2m", 0, 0.2454, 0], ["O", "2n", 0, 0.2519, 0.5], ["O", "2q", 0, 0, 0.2516], ["O", "2r", 0, 0.5, 0.2402], ["O", "4v", 0.5, 0.2505, 0.2505]], "relaxed_in": "r²SCAN+U (U = 2.4 eV on Ni and 1 eV on Cr)", "starting_structure": "a calculated one from the Materials Project"}, "values": {"electron_mass_mₑ": 2.8, "electron_masses_by_direction_mₑ": {"along a": 1.2, "along c": 6.3, "along b": 17}, "electron_density_of_states_mass_mₑ": 4.1, "effective_density_of_conduction_states_at_300_K_per_cm3": 2.1e+20, "distance_to_the_next_conduction_band_of_its_spin_eV": 0.01, "hole_mass_mₑ": 1.1, "hole_masses_by_direction_mₑ": {"along c": 0.39, "along a": 3.8, "along b": "over 50"}, "hole_density_of_states_mass_mₑ": 2.9, "effective_density_of_valence_states_at_300_K_per_cm3": 1.2e+20, "distance_to_the_next_valence_band_of_its_spin_eV": 1.85}, "ground_state": {"method": "r²SCAN+U", "program": "dft", "energy_above_hull_meV_per_atom": 56, "magnetic_order": "antiferromagnetic"}, "notes_on_the_results": {"notes": ["Holes: 0.39 mₑ along c, 3.80 along a and 450 along b, with a harmonic mean of 1.05. Their density-of-states mass, with all bands and valleys, is 2.86 mₑ. At the edge's own wavevector, the next band of its spin lies 1.96 eV lower. Among the states within 0.1 eV of the edge, that vertical distance falls to about 1.85 eV.", "The gap of these bands, 1.16 eV, is well under HSE06's, 2.50, but HSE06 can overstate the gaps of such compounds, so either may be the nearer.", "The remaining notes are on the crystal's structure and ground state.", "The lowest calculated mixture of competing phases rests on the fitted energy of Ni, with which that metal's compounds are usually off by 0.1 eV for each of its atoms, and seldom by over 0.3. Alloys and other metal-rich compounds of Ni are left out in r²SCAN+U, and one of them might lower the mixture."]}, "run_times": {"this_property": ["r²SCAN+U single point with band energies, 6 runs (64 atoms, 96 k-points, spin-polarised): from 62 s (bands at 26 k-points) to 6.1 min (bands at 320 k-points) on 16 vCPUs (AMD EPYC), summing to 25 min.", "BoltzTraP2, band interpolation and Boltzmann transport (64 atoms, 8 bands, 647 irreducible k-points): 15 s on 4 vCPUs (AMD EPYC).", "Together these used 6.7 vCPU-hours."]}}